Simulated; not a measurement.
{"formula": "InSe", "space_group": "R3m", "property": "relaxed structure and ground state", "method": {"name": "PBE", "program": "VASP 6.6.1", "in_general": "The crystal is relaxed with density functional theory in VASP, a plane-wave PAW code, using PBE, a GGA functional, with spin. DFT starts from a learned potential's guess (PET-MAD or PET-OMat) where that lies near the starting structure, and from the starting structure too where the guess goes far. A few collinear magnetic orders are tried wherever a moment survives, and the relaxation keeps the starting symmetry unless such an order lowers it. All this is at 0 K, for perfectly ordered crystals, without zero-point energy, spin–orbit coupling, a Hubbard U or long-range dispersion forces. VASP gives the energies, forces and stresses, and our own optimiser moves the atoms and the cell, with the stress corrected for the finite cutoff."}, "structure": {"cell": {"a": 4.088, "c": 28.018}, "sites": [["In", "3a", 0, 0, 0], ["In", "3a", 0, 0, 0.1008], ["Se", "3a", 0, 0, 0.2879], ["Se", "3a", 0, 0, 0.4796]], "relaxed_in": "PBE", "starting_structure": "a calculated one from the Materials Project", "before_relaxation": {"space_group": "R3m", "cell": {"a": 4.047, "c": 25.826}, "sites": [["In", "3a", 0, 0, 0], ["In", "3a", 0, 0, 0.1085], ["Se", "3a", 0, 0, 0.2845], ["Se", "3a", 0, 0, 0.4906]]}}, "values": {"volume_Å3_per_atom": 33.79, "density_g_per_cm3": 4.76, "formation_energy_eV_per_atom": -0.524, "band_gap_eV": 0.77, "least_direct_gap_eV": 0.77, "magnetic_order": "none"}, "notes_on_the_results": {"notes": ["Relaxed InSe: space group R3m, 4 atoms in the primitive cell, 33.79 Å³ per atom, 4.76 g/cm³", "Neighbours: In1 has 3 Se at 2.68 Å and 1 In at 2.83 Å [InSe₃, with angles of 99°]. In2 has 3 Se at 2.68 Å and 1 In at 2.83 Å [InSe₃, with angles of 99°]. Se1 has 3 In at 2.68 Å. Se2 has 3 In at 2.68 Å.", "The strongest bonds, judged by their lengths, form layers, and the shortest contact between those is Se–Se at 4.62 Å.", "Formation energy: −0.524 eV per atom, from tetragonal In (space group I4/mmm) and trigonal Se (space group P3_121).", "Magnetism: no moments survive from a start with parallel spins.", "Band gap (PBE): 0.77 eV, direct, at the zone-boundary point k = (0, 0, 1.5). Here k is in the reciprocal axes of the conventional cell."]}, "run_times": {"this_calculation": ["VASP, PBE single point (4 atoms, 49 k-points, spin-polarised, light settings): 14 s on 16 vCPUs (AMD EPYC).", "The learned potential PET-OMat, finite-difference Hessian to precondition DFT's relaxation, 3 runs (4 atoms): 10 to 12 s each on 4 vCPUs (Intel Xeon), summing to 32 s.", "VASP, PBE relaxation, 3 runs (4 atoms): from 33 s (49 k-points, 3 steps) to 52 s (49 k-points, 6 steps) on 16 vCPUs (AMD EPYC), summing to 2.3 min.", "VASP, PBE single point with band energies, 2 runs (4 atoms, 200 k-points): 26 s (bands at 4 k-points) and 49 s (bands at 108 k-points) on 16 vCPUs (AMD EPYC).", "Together these used 62 vCPU-minutes."]}}